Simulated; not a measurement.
{"formula": "CaSnF4", "space_group": "P4/mmm", "property": "Bader charges", "method": {"name": "r²SCAN, with Bader's analysis of the density", "program": "our DFT code", "known_error": "In our tests on over 100 crystals, our DFT code's and VASP's mean charges of an element differed by 0.01 e in the median, and by about 0.3 e at most, in perchlorates, where our DFT code's match a calculation with all the electrons."}, "notes": ["A Bader charge is not an oxidation state: in a salt it's usually smaller, and in an alloy it also counts how the atoms share the space.", "Our own script averages the atoms' charges, and gives any maximum of the density on a bond between two like atoms of a non-metal or metalloid to those atoms.", "The values leave out spin–orbit coupling.", "The remaining notes are on the crystal's structure and ground state.", "The gap of a halide in r²SCAN is typically 25 to 35% too narrow, by our tests."], "structure": {"cell": {"a": 3.957, "c": 5.707}, "sites": [["Ca", "1a", 0, 0, 0], ["Sn", "1d", 0.5, 0.5, 0.5], ["F", "4i", 0, 0.5, 0.2344]], "relaxed_in": "r²SCAN", "starting_structure": "a calculated one from the Materials Project"}, "values": {"mean_charges_e": {"Ca": 1.71, "Sn": 1.67, "F": -0.84}, "mean_basin_volumes_Å3": {"Ca": 11.7, "Sn": 18.6, "F": 14.7}}, "ground_state": {"method": "r²SCAN", "program": "our DFT code", "energy_above_hull_meV_per_atom": 88, "magnetic_order": "none"}, "run_times": {"this_property": ["Our DFT code, r²SCAN single point with Bader charges (6 atoms, 400 k-points): 5 s on 4 vCPUs (AMD EPYC)."]}}